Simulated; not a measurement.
{"formula": "Y2RhIrAl4", "space_group": "Amm2", "property": "Mössbauer parameters", "of": {"nucleus": "193Ir"}, "method": {"name": "r²SCAN", "program": "dft", "known_error": "These runs use's own PAW data, which differ from the ground state's."}, "notes": ["Spin–orbit coupling is left out, which can move the gradients at and beside Ir. In our tests it moved some heavy elements' by next to nothing, and Bi's in Bi₂Se₃ by over half."], "values": {"sites": {"Ir": {"isomer_shift_mm_per_s": 1.21, "quadrupole_splitting_mm_per_s": -1.58, "Vzz_1e21_V_per_m2": -9.62, "asymmetry": 0.64, "Vzz_axis": "along b"}}}, "structure": {"cell": {"a": 7.121, "b": 4.165, "c": 10.224}, "sites": [["Y", "2a", 0, 0, 0], ["Y", "2b", 0.5, 0, 0.1271], ["Rh", "2a", 0, 0, 0.2762], ["Ir", "2b", 0.5, 0, 0.8474], ["Al", "4c", 0.1939, 0, 0.7204], ["Al", "4c", 0.3055, 0, 0.4044]], "relaxed_in": "r²SCAN", "starting_structure": "a calculated one from the Open Quantum Materials Database"}, "ground_state": {"method": "r²SCAN", "program": "dft", "energy_above_hull_meV_per_atom": 31, "magnetic_order": "none"}, "notes_on_the_results": {"notes": ["The parameters are for atoms at rest. Velocities are for the γ ray of 73 keV. The splitting has the sign of eQVzz, for the ground level's tabulated quadrupole moment Q of +751 mb (Stone, IAEA, INDC(NDS)-0833, 2021).", "By Löwdin's projections in the DFT code, Ir's d orbitals hold 8.20 electrons, and dxy + dx²−y² − (dxz + dyz)/2 − dz² is −0.01, with z along the axis of Vzz. These counts move charge from anions to cations, so they compare only between sites with like neighbours, and to about 0.03 electron. A positive imbalance makes Vzz more positive, but uneven p orbitals, which aren't counted, often outweigh it.", "The isomer shift is against Ir metal, from the density at the nucleus by a straight line that is fitted to the measured shifts of 7 sites. So few sites make the known error itself unsure, and five of them are complex ions, which we calculated in salts of our own choice."]}, "run_times": {"this_property": ["r²SCAN single point with electric field gradients (8 atoms, 2,700 k-points): 4.2 min on 4 vCPUs (Intel Xeon).", "r²SCAN single point with electric field gradients on a coarser k-mesh as a check (8 atoms, 1,344 k-points): 61 s on 4 vCPUs (Intel Xeon).", "r²SCAN single point (8 atoms, 600 k-points): 39 s on 4 vCPUs (AMD EPYC).", "Together these used 23 vCPU-minutes."]}}